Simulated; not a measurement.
{"formula": "Y6P3TeS2", "space_group": "C2/m", "property": "plasma frequency and Fermi velocity", "method": {"name": "r²SCAN", "program": "The DFT code and BoltzTraP2 26.3.1", "known_error": "In our tests on 28 metals, its plasma frequencies missed the measured ones by 13% in the median and were mostly too high, most of all in the magnets Fe and FeSn, at 1.7 and 2.6 times the measured."}, "notes": ["BoltzTraP2 interpolated the bands from 12178 irreducible k-points. The sums over the Fermi surface are at 300 K, without spin–orbit coupling. The plasma frequency is Drude's, unscreened. All electrons are taken to have one mean free path λ, which isn't calculated. Correlations that make electrons heavier are left out."], "structure": {"cell": {"a": 17.688, "b": 4.024, "c": 8.152, "beta": 104.03}, "sites": [["Y", "4i", 0.1647, 0, 0.0894], ["Y", "4i", 0.1763, 0, 0.5805], ["Y", "4i", 0.4986, 0, 0.7753], ["P", "2a", 0, 0, 0], ["P", "4i", 0.3352, 0, 0.6688], ["Te", "2c", 0, 0, 0.5], ["S", "4i", 0.3314, 0, 0.1646]], "relaxed_in": "r²SCAN", "starting_structure": "a calculated one from the Alexandria database"}, "values": {"plasma_frequency_eV": 3.98, "rms_fermi_velocity_1e5_m_per_s": 6.59, "resistivity_times_mean_free_path_1e-16_ohm_m2": 21.6, "lowest_plasma_frequency_eV": 3.32, "highest_plasma_frequency_eV": 4.43, "resistivity_times_mean_free_path_along_best_axis_1e-16_ohm_m2": 18.6, "resistivity_times_mean_free_path_along_worst_axis_1e-16_ohm_m2": 29.0}, "ground_state": {"method": "r²SCAN", "program": "dft", "energy_above_hull_meV_per_atom": 39, "magnetic_order": "none"}, "notes_on_the_results": {"notes": ["The plasma frequency is 4.43 eV at 18° from the normal to the bc plane, 4.11 along b and 3.32 at 18° from c, with a root mean square of 3.98. On their own k-mesh, these sums have 0.33 states per eV and atom at the Fermi level.", "The resistivity times λ is 18.6 × 10⁻¹⁶ Ω m² at 8° from [101], 19.7 along b and 29.0 at 20° from c, with a harmonic mean of 21.6."]}, "run_times": {"this_property": ["r²SCAN single point with band energies, 19 runs (12 atoms, 160 k-points): from 11 s (bands at 86 k-points) to 79 s (bands at 1,740 k-points) on 16 vCPUs, summing to 12 min.", "BoltzTraP2, band interpolation and Boltzmann transport, 4 runs (12 atoms, 5 bands): from 5 s (86 irreducible k-points) to 10 s (1,453 irreducible k-points) on 4 vCPUs (AMD EPYC), summing to 25 s.", "BoltzTraP2, band interpolation and Boltzmann transport, 2 runs (12 atoms, 5 bands): 49 s (4,521 irreducible k-points) and 7.8 min (12,178 irreducible k-points) on 32 vCPUs (AMD EPYC).", "Together these used 7.8 vCPU-hours."]}}